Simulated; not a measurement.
{"formula": "Cs2TeCl4F2", "space_group": "I4/mmm", "property": "band gap", "method": {"name": "HSE06, without phonons or spin–orbit coupling, but for the values that name the coupling", "program": "dft", "known_error": "In our tests on 150 semiconductors to which it gave 1 to 4 eV, HSE06 missed the measured gap by 0.3 eV on average, and was up to about 1 eV too narrow in ionic ones."}, "notes": ["The change that spin–orbit coupling makes to the gap is from HSE06 made self-consistent with it.", "In our tests on 16 gaps under 4 eV, HSE06 with the coupling was 0.2 eV narrower than measured on average, and it can be 1 eV narrower in an ionic crystal.", "Coordinates of k are in the reciprocal axes of the conventional cell."], "values": {"band_gap_eV": 3.43, "gap_type": "indirect", "valence_top_at": "zone-boundary point k = (0.5, 0.5, 0.5)", "conduction_bottom_at": "zone-boundary point k = (0.5, 0, 0.5)", "least_direct_gap_eV": 3.78, "least_direct_gap_at": "zone-boundary point k = (0.5, 0, 0.5)", "band_gap_with_spin_orbit_eV": 3.31, "least_direct_gap_with_spin_orbit_eV": 3.66}, "structure": {"cell": {"a": 7.182, "c": 10.09}, "sites": [["Cs", "4d", 0, 0.5, 0.25], ["Te", "2a", 0, 0, 0], ["Cl", "8h", 0.2529, 0.2529, 0], ["F", "4e", 0, 0, 0.2032]], "relaxed_in": "r²SCAN+rVV10", "starting_structure": "a calculated one, made by putting other elements into a structure from the Materials Project or the Crystallography Open Database and relaxing it with the learned potential PET-OMat"}, "ground_state": {"method": "r²SCAN+rVV10", "program": "dft", "energy_above_hull_meV_per_atom": 66, "band_gap_eV": 2.84, "band_gap_with_spin_orbit_eV": 2.73, "magnetic_order": "none"}, "run_times": {"this_property": ["HSE06 single point with band energies, 2 runs (9 atoms): 9 s (16 k-points, bands at 2 k-points) and 21 s (75 k-points, bands at 4 k-points) on 16 vCPUs (Intel Xeon).", "HSE06+SOC single point with band energies (9 atoms, 16 k-points, bands at 2 k-points): 36 s on 16 vCPUs (Intel Xeon).", "Together these used 18 vCPU-minutes."]}}